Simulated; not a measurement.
{"formula": "RhVO4", "space_group": "I4_1md", "property": "effective masses", "method": {"name": "r²SCAN without spin–orbit coupling or phonons, as the bare bands' conductivity masses, averaged over each edge's carriers at 300 K", "program": "The DFT code and BoltzTraP2 26.3.1", "known_error": "We have no test on the edges of a gap that may lie between d levels, whose masses depend strongly on the functional."}, "notes": ["A carrier's mass is the harmonic mean over directions.", "The distance to the next band is the least at one k-point, among the states within 0.1 eV of the edge.", "Coordinates of k are in the reciprocal axes of the conventional cell."], "caution": "Some of these results are doubtful; see the notes after them.", "structure": {"cell": {"a": 6.483, "c": 5.781}, "sites": [["Rh", "4a", 0, 0, 0], ["V", "4a", 0, 0, 0.5186], ["O", "8b", 0, 0.3096, 0.5218], ["O", "8b", 0, 0.299, 0.9826]], "relaxed_in": "r²SCAN", "starting_structure": "a calculated one from the Alexandria database"}, "values": {"electron_mass_mₑ": 1.8, "electron_masses_by_direction_mₑ": {"in the ab plane": 1.7, "along c": 1.9}, "electron_density_of_states_mass_mₑ": 2.6, "effective_density_of_conduction_states_at_300_K_per_cm3": 1.1e+20, "conduction_bottom_at": "near k = (0, 0, 0.79)", "distance_to_the_next_conduction_band_eV": 0.1, "hole_mass_mₑ": 1.2, "hole_masses_by_direction_mₑ": {"in the ab plane": 1.4, "along c": 1.0}, "hole_density_of_states_mass_mₑ": 1.9, "effective_density_of_valence_states_at_300_K_per_cm3": 6.5e+19, "valence_top_at": "near k = (0, 0, 0.66)", "distance_to_the_next_valence_band_eV": 0.64}, "ground_state": {"method": "r²SCAN", "program": "dft", "energy_above_hull_meV_per_atom": 24, "magnetic_order": "none"}, "notes_on_the_results": {"notes": ["HSE06 puts the conduction bottom near k = (0.19, 0.19, 0), so the electrons' masses may differ from these.", "The gap of these bands, 0.37 eV, is well under HSE06's with spin–orbit coupling, 1.33, but HSE06 can overstate the gaps of such compounds, so either may be the nearer.", "The remaining notes are on the crystal's structure and ground state.", "The crystal lies 24 meV per atom above another structure of this formula, one from our own calculations in space group Cmcm.", "In r²SCAN, a gap as narrow as this crystal's is often half the real one, or less."]}, "run_times": {"this_property": ["r²SCAN single point with band energies, 3 runs (12 atoms, 192 k-points): from 9 s (bands at 28 k-points) to 14 s (bands at 59 k-points) on 4 vCPUs (AMD EPYC), summing to 32 s.", "r²SCAN single point with band energies, 4 runs (12 atoms, 192 k-points): from 9 s (bands at 258 k-points) to 15 s (bands at 320 k-points) on 16 vCPUs (AMD EPYC), summing to 47 s.", "BoltzTraP2, band interpolation and Boltzmann transport (12 atoms, 7 bands, 542 irreducible k-points): 31 s on 4 vCPUs (AMD EPYC).", "Together these used 17 vCPU-minutes."]}}